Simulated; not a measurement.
{"what": "the N 1s XPS line, atom by atom", "series": ["the N 1s line in this stack, by the atom's bonds and depth, with typical atoms of the commonest and the most unlike bondings", "the core lines of Al₂O₃ on GaN(0001) and of stacks of the same bonding, by the channel's share of Al", "the N 1s line of N in each bonding at an interface, from that of the Al₀.₂₅Ga₀.₇₅N there, by the stack"], "stack": "Al₂O₃ on Al₀.₂₅Ga₀.₇₅N(0001)", "model": "The clean cell has 285 atoms and is 11.5 × 11.5 Å in the plane. It repeats 13 Å of Al₀.₂₅Ga₀.₇₅N and 11 Å of amorphous Al₂O₃, with no vacuum. The cell is a periodic stack of 13 Å of Al₀.₂₅Ga₀.₇₅N(0001), at GaN's r²SCAN lattice in the plane, and 11 Å of amorphous Al₂O₃, of about 3.2 g/cm³. The alloy's Al atoms lie at random, while its band edges are those of an ordered crystal. The channel's two faces have 12 N–Al, 10 Ga–O, 4 Al–O, 3 N–H and 1 Ga–H bonds. The film has just enough oxygen to close every shell. The learned potentials NEP89 and PET-MAD melted the film and cooled it over about 110 ps, with restraints that kept the faces' chosen bonds, the layers and a small dipole, and hindered its crystallising. It was chosen from several such quenches for a clean gap and a weak field in the channel, in r²SCAN, as Al₂O₃ on GaN(0001), whose elements were then changed. r²SCAN made and undid 24 defects in it, to let it settle, and relaxed its atoms and its period. A real interface has many local structures, and this is only one model. The disorder of so small a cell leaves a built-in field of about 0.6 V/nm in the film, in HSE06, which shifts its levels with depth. The Al₂O₃ has partly ordered, following the crystal, with its O in five planes, so it is no true glass, though its band edges are taken as the glass's.", "method": "XPS binding energies by ΔSCF in VASP 6.6.1, with plane waves to 420 eV and PAW potentials, in the screened hybrid HSE06, the meta-GGA r²SCAN and the GGA PBEsol, each self-consistent. A binding energy is the total energy with one core electron taken from one atom, less the ground state's, with the atoms held. The valence electrons relax about the hole. The hole is spherical and has no spin, and the other core electrons are frozen, so there are no multiplets, spin–orbit splittings, satellites or widths. The structures were relaxed beforehand in our DFT code's HSE06. The runs have the one k-point (¼, ¼, ¼). The electron leaves the cell, and the hole's periodic images are removed by this study's own solution of Komsa and Pasquarello's model, with the layers' calculated optical permittivities. That leaves a lone hole at its nearest interface, with the thick layer on each side going on for ever, and with any layer of under 8.5 Å between them as it is. No layer has free carriers. The PAW files are Al_GW, Ga_d, H, N and O. VASP's warning from BRMIX comes once, as a charged cell's run starts from neutral atoms' densities, and is harmless there. Where mixing didn't settle, a run went on by direct minimisation, and any error from FEXCP is that first try's.", "known_errors": "Against measurements, this study's HSE06 values (r²SCAN's at metals) were off on average by 0.32 eV (28.4%) in 55 shifts of atoms at interfaces or defects (with the right sign in 50 of the 51 of 0.3 eV or more), 0.33 eV (12.1%) in 16 shifts between layers (with the right sign in 16 of the 16 of 0.3 eV or more) and 0.42 eV (42% of a typical shift of 1 eV) in 38 lines counted from another element's or from a metal's Fermi level. Our marks are 25% with nine right signs in ten for each of the first two groups, and 0.5 eV for the third. By those, the first misses. Without GeO₂'s values, whose miss led us to change Ge's PAW file, the first group was 0.29 eV (26.6%) off, and the first misses. 49 more measured values have no calculated one. A measured peak's assignment to a bonding is itself often inferred, and some were measured on another shell, as Ga's and Ge's 3d. As a test of the frozen core, HSE06's shifts between gas molecules were set against all-electron ΔSCF in PySCF: N 1s was, on average over 5 shifts, 0.07 eV (2%) off. In r²SCAN, a cell of twice the area moved six shifts in three clean stacks by up to 0.04 eV (4% of a shift of 1 eV), and a 4 × 4 mesh of k-points by up to 0.01. A shift between two layers includes this model's interface dipole. Its error can only be judged from the band offsets, which have the functional's own error too. In our DFT code's HSE06 its barrier for holes from Al₀.₂₅Ga₀.₇₅N into amorphous Al₂O₃, at its (0001) face, is 0.77 eV (77%) under the median of 2 laboratories' measurements.", "conventions": "A shift is positive where the binding energy is higher, and counts from a layer's mean line in the clean stack: N 1s from that of the Al₀.₂₅Ga₀.₇₅N. A mean line is that of the layer's regular inner atoms, with their mean initial state and the mean screening of up to three of them. A shift's initial-state part is that of the core's Kohn–Sham level in the ground state, and its final-state part is the rest, which comes from how the hole is screened. Each binding energy is calculated as a difference from the same line in a gas, and put on an absolute scale by the measured N 1s at 405.56 eV in NH₃ (as given in Huang, J. Chem. Theory Comput., 20, 7990, 2024). A shift uses no measured value. The valence edge of Al₀.₂₅Ga₀.₇₅N is its bulk's, at the layer's middle in the clean stack, in each functional's own bands, and a crystal's includes spin–orbit coupling. Its distance from this cell's last filled level is our DFT code's, with r²SCAN's for PBEsol. A measurement from the Fermi level is higher by that level's height over the edge. An IAO charge is an atom's charge in our DFT code's intrinsic atomic orbitals, in HSE06, without the hole. Atoms keep their numbers in the clean stack. A depth counts from the plane that divides two layers, which an interface's own atoms can lie on either side of. Interface 1 is the Ga face, (0001), of Al₀.₂₅Ga₀.₇₅N under Al₂O₃. Interface 2 is the N face, (000-1), of Al₀.₂₅Ga₀.₇₅N under Al₂O₃.", "mean_lines": [{"line": "N 1s", "layer": "Al₀.₂₅Ga₀.₇₅N", "inner_atoms": 45, "of_which_a_hole_counts_in_the_mean": 1, "shift_eV": "the zero", "N 1s binding energy from the valence edge of Al₀.₂₅Ga₀.₇₅N, eV": {"HSE06": 395.01, "r²SCAN": 395.47, "PBEsol": 395.94}, "standard_deviation_of_their_initial_state_shifts_in_PBEsol_eV": 0.15, "slope_of_the_layer's_initial_state_shifts_along_z_in_PBEsol_eV_per_nm": -0.04, "part of the line that is screening by the other layers, in the continuum model, eV": 0.03}], "atoms_with_a_hole": [{"atom": "N131", "place": "1.5 Å into the Al₀.₂₅Ga₀.₇₅N from interface 1", "bonds_angstrom": {"Ga145": 1.931, "Ga146": 1.942, "Ga149": 1.943, "Ga116": 1.95}, "iao_charge": -0.86, "N 1s shift, eV": {"HSE06": 0.13, "r²SCAN": 0.13, "PBEsol": 0.14}, "parts_of_PBEsol's_shift_eV": {"initial_state": 0.15, "final_state": -0.01}}, {"atom": "N10", "place": "1.0 Å into the Al₀.₂₅Ga₀.₇₅N from interface 2", "bonds_angstrom": {"Al24": 1.883, "Al179": 1.899, "Ga28": 1.948, "Ga25": 1.98}, "iao_charge": -0.97, "N 1s shift, eV": {"HSE06": -0.1, "r²SCAN": -0.1, "PBEsol": -0.11}, "parts_of_PBEsol's_shift_eV": {"initial_state": -0.34, "final_state": 0.23}}, {"atom": "N1", "place": "1.0 Å into the Al₀.₂₅Ga₀.₇₅N from interface 2", "bonds_angstrom": {"H166": 1.019, "Ga16": 1.96, "Ga17": 1.963, "Ga28": 1.975}, "iao_charge": -0.82, "N 1s shift, eV": {"HSE06": 1.02, "r²SCAN": 1.04, "PBEsol": 0.94}, "parts_of_PBEsol's_shift_eV": {"initial_state": 0.54, "final_state": 0.4}}, {"atom": "N4", "place": "1.1 Å into the Al₀.₂₅Ga₀.₇₅N from interface 2", "bonds_angstrom": {"H167": 1.019, "Al22": 1.905, "Ga19": 1.961, "Ga18": 1.969}, "iao_charge": -0.87, "N 1s shift, eV": {"HSE06": 0.86, "r²SCAN": 0.89, "PBEsol": 0.77}, "parts_of_PBEsol's_shift_eV": {"initial_state": 0.22, "final_state": 0.55}}, {"atom": "N6", "place": "1.1 Å into the Al₀.₂₅Ga₀.₇₅N from interface 2", "bonds_angstrom": {"H168": 1.024, "Al24": 1.918, "Al20": 1.923, "Al27": 1.926}, "iao_charge": -0.98, "N 1s shift, eV": {"HSE06": 0.73, "r²SCAN": 0.78, "PBEsol": 0.63}, "parts_of_PBEsol's_shift_eV": {"initial_state": -0.24, "final_state": 0.87}}, {"atom": "N14", "place": "1.1 Å into the Al₀.₂₅Ga₀.₇₅N from interface 2", "bonds_angstrom": {"Al208": 1.83, "Ga19": 1.937, "Ga30": 1.943, "Ga29": 1.963}, "iao_charge": -0.92, "N 1s shift, eV": {"HSE06": 0.0, "r²SCAN": 0.0, "PBEsol": 0.0}, "parts_of_PBEsol's_shift_eV": {"initial_state": -0.17, "final_state": 0.17}}, {"atom": "N35", "place": "3.5 Å into the Al₀.₂₅Ga₀.₇₅N from interface 2", "bonds_angstrom": {"Al47": 1.907, "Al51": 1.918, "Al20": 1.946, "Ga52": 1.968}, "iao_charge": -1.01, "N 1s shift, eV": {"HSE06": -0.08, "r²SCAN": -0.08, "PBEsol": -0.11}, "parts_of_PBEsol's_shift_eV": {"initial_state": -0.36, "final_state": 0.25}}, {"atom": "N62", "place": "6.1 Å into the Al₀.₂₅Ga₀.₇₅N from interface 2", "bonds_angstrom": {"Al83": 1.904, "Al47": 1.919, "Ga80": 1.959, "Ga77": 1.965}, "iao_charge": -0.96, "N 1s shift, eV": {"HSE06": 0.0, "r²SCAN": 0.0, "PBEsol": -0.02}, "parts_of_PBEsol's_shift_eV": {"initial_state": -0.14, "final_state": 0.12}}, {"atom": "N67", "place": "6.1 Å into the Al₀.₂₅Ga₀.₇₅N from interface 2", "bonds_angstrom": {"Ga80": 1.947, "Ga81": 1.948, "Ga85": 1.952, "Ga52": 1.96}, "iao_charge": -0.85, "N 1s shift, eV": {"HSE06": 0.08, "r²SCAN": 0.07, "PBEsol": 0.09}, "parts_of_PBEsol's_shift_eV": {"initial_state": 0.2, "final_state": -0.11}}, {"atom": "N70", "place": "6.1 Å into the Al₀.₂₅Ga₀.₇₅N from interface 2", "bonds_angstrom": {"Al88": 1.896, "Ga85": 1.953, "Ga84": 1.961, "Ga55": 1.961}, "iao_charge": -0.91, "N 1s shift, eV": {"HSE06": 0.0, "r²SCAN": 0.0, "PBEsol": 0.0}, "parts_of_PBEsol's_shift_eV": {"initial_state": 0.0, "final_state": 0.0}}], "agreement_of_the_functionals_on_those_shifts": {"margin": 0.1, "all methods": {"on_each_atom's_sign": {"agree": 4, "disagree": 0, "too_close_to_tell": 6}, "on_each_pair's_order": {"agree": 31, "disagree": 0, "too_close_to_tell": 14}}, "r²SCAN against HSE06": {"on_each_atom's_sign": {"agree": 4, "disagree": 0, "too_close_to_tell": 6}, "on_each_pair's_order": {"agree": 31, "disagree": 0, "too_close_to_tell": 14}, "mean_difference": 0.009, "mean_absolute_difference_as_percent_of_the_mean_size": 3.7, "mean_absolute_difference_in_changes_between_atoms_as_percent_of_their_mean_size": 4.1}, "PBEsol against HSE06": {"on_each_atom's_sign": {"agree": 4, "disagree": 0, "too_close_to_tell": 6}, "on_each_pair's_order": {"agree": 31, "disagree": 0, "too_close_to_tell": 14}, "mean_difference": -0.031, "mean_absolute_difference_as_percent_of_the_mean_size": 11.7, "mean_absolute_difference_in_changes_between_atoms_as_percent_of_their_mean_size": 10.5}}, "PBEsol's initial-state shifts of all the N atoms, with no hole": [{"layer": "Al₀.₂₅Ga₀.₇₅N", "bonded_to": "three Al and one Ga", "atoms": 4, "mean_eV": -0.42, "range_eV": [-0.53, -0.36]}, {"layer": "Al₀.₂₅Ga₀.₇₅N", "bonded_to": "three Al and one H", "atoms": 1, "mean_eV": -0.24}, {"layer": "Al₀.₂₅Ga₀.₇₅N", "bonded_to": "two Al and two Ga", "atoms": 16, "mean_eV": -0.23, "range_eV": [-0.42, 0.03]}, {"layer": "Al₀.₂₅Ga₀.₇₅N", "bonded_to": "three Ga and one Al", "atoms": 36, "mean_eV": -0.02, "range_eV": [-0.26, 0.19]}, {"layer": "Al₀.₂₅Ga₀.₇₅N", "bonded_to": "two Ga, one Al and one H", "atoms": 1, "mean_eV": 0.22}, {"layer": "Al₀.₂₅Ga₀.₇₅N", "bonded_to": "four Ga", "atoms": 16, "mean_eV": 0.18, "range_eV": [0.1, 0.32]}, {"layer": "Al₀.₂₅Ga₀.₇₅N", "bonded_to": "three Ga and one H", "atoms": 1, "mean_eV": 0.54}], "median minutes for one hole on 32 CPUs, with each functional starting from the last one's orbitals": {"PBEsol": 5.1, "r²SCAN": 6.7, "HSE06": 44.6}, "run_times": ["single points of the ground state in VASP, in PBEsol, then r²SCAN, then HSE06 (285 atoms): 2,915 s on 32 vCPUs (AMD EPYC).", "single points with a core hole in VASP, in PBEsol, then r²SCAN, then HSE06, 10 runs (285 atoms): 2,625 to 3,780 s each on 32 vCPUs (AMD EPYC, Intel Xeon)."]}